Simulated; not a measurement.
{"formula": "Y8SnGe3Te4", "space_group": "R-3m", "property": "Mössbauer parameters", "of": {"nucleus": "119Sn"}, "method": {"name": "r²SCAN+rVV10", "program": "dft", "known_error": "In our tests its isomer shifts missed 27 measured ones by 0.12 mm/s on average, and its splittings were typically a quarter off, and too large for tin(II)."}, "notes": ["The parameters are for atoms at rest. Velocities are for the γ ray of 23.87 keV. The splitting has the sign of eQVzz, for the excited level's tabulated quadrupole moment Q of −132 mb (Stone, IAEA, INDC(NDS)-0833, 2021).", "The isomer shift is against CaSnO₃ or SnO₂, from the density at the nucleus by a straight line that is fitted to the measured shifts of 27 sites. How well it ranks similar crystals hasn't been tested.", "Spin–orbit coupling is left out, which can move the gradients at and beside Sn and Te. In our tests it moved some heavy elements' by next to nothing, and Bi's in Bi₂Se₃ by over half."], "caution": "The crystal's structure or ground state is in some doubt; see the notes after the results.", "structure": {"cell": {"a": 8.539, "c": 21.316}, "sites": [["Y", "6c", 0, 0, 0.2606], ["Y", "18h", 0.1624, 0.8376, 0.5919], ["Sn", "3a", 0, 0, 0], ["Ge", "9e", 0.5, 0, 0], ["Te", "3b", 0, 0, 0.5], ["Te", "9d", 0.5, 0, 0.5]], "relaxed_in": "r²SCAN+rVV10", "starting_structure": "a calculated one from the Alexandria database"}, "values": {"sites": {"Sn": {"isomer_shift_mm_per_s": 1.92, "quadrupole_splitting_mm_per_s": -0.01, "Vzz_1e21_V_per_m2": 0.133, "asymmetry": 0, "Vzz_axis": "along c"}}}, "ground_state": {"method": "r²SCAN+rVV10", "program": "dft", "energy_above_hull_meV_per_atom": 12, "magnetic_order": "none"}, "notes_on_the_results": {"notes": ["By Löwdin's projections, Sn's valence shell holds 1.36 s and 3.38 p electrons, of which the p orbital along the axis of Vzz holds 1.16 electrons, and the two across it 1.11 each on average. These counts move charge from anions to cations, so they compare only between sites with like neighbours, and to about 0.03 electron. In our tests an imbalance of under 0.2 electron followed the gradient poorly. In a few test crystals an s electron was worth about +3.6 mm/s of shift, and a p electron −0.4.", "The remaining notes are on the crystal's structure and ground state.", "The ground state's bands, in r²SCAN+rVV10, touch or overlap only slightly, and that functional can close a real gap."]}, "run_times": {"this_property": ["r²SCAN+rVV10 single point with electric field gradients, 2 runs (16 atoms): 14 s (6×6×6 k-mesh) and 19 s (432 k-points) on 16 vCPUs (AMD EPYC).", "r²SCAN+rVV10 single point (16 atoms, 8×8×8 k-mesh): 37 s on 16 vCPUs (AMD EPYC).", "Together these used 19 vCPU-minutes."]}}